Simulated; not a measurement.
{"formula": "HfTiS6", "space_group": "Pm", "property": "infrared spectrum", "method": {"name": "r²SCAN+rVV10, from the harmonic vibrations at Γ and the Born charges, with the response to a field in r²SCAN", "program": "dft", "known_error": "In our tests of r²SCAN on 200 measured infrared and Raman lines of 41 crystals, half of the frequencies were within 1.6% and nine in ten within 7%, soft ones worst, but no intensity was compared with a measurement."}, "notes": ["By symmetry, the optical modes are 14A′ + 7A″, seen in both Raman and infrared spectra.", "Only a few kinds of bond are examined in naming a mode's motion, so it may also stretch others.", "The lines are at their harmonic, transverse frequencies. Stability away from Γ wasn't calculated. Intensities are areas, averaged over directions and for a mole of the formula as it's written. A relative one has the largest as 100. Brackets give the direction of the field that is absorbed. Only the main shares of the kinetic energy are given.", "The values leave out spin–orbit coupling."], "caution": "The crystal's structure or ground state is in some doubt; see the notes after the results.", "structure": {"cell": {"a": 5.057, "b": 3.504, "c": 8.9, "beta": 97.42}, "sites": [["Hf", "1a", 0, 0, 0], ["Ti", "1b", 0.4307, 0.5, 0.693], ["S", "1a", 0.1906, 0, 0.5274], ["S", "1a", 0.4762, 0, 0.8937], ["S", "1a", 0.5918, 0, 0.525], ["S", "1b", 0.2493, 0.5, 0.1775], ["S", "1b", 0.8384, 0.5, 0.1812], ["S", "1b", 0.952, 0.5, 0.7899]], "relaxed_in": "r²SCAN+rVV10", "starting_structure": "a calculated one from the Open Quantum Materials Database"}, "values": {"infrared_active_lines": 21, "strongest_line_cm-1": 263, "its_intensity_km_per_mol": 1048, "total_intensity_km_per_mol": 2125, "highest_polar_longitudinal_frequency_cm-1": 575, "lines": [{"frequency_cm-1": 74, "symmetry": "A″ (∥ b)", "relative_intensity": 0, "raman_active": true, "kinetic_energy": "S 100%", "motion": "turns S₂ groups"}, {"frequency_cm-1": 83, "symmetry": "A′ (⊥ b)", "relative_intensity": 0, "raman_active": true, "kinetic_energy": "S 70%, Hf 16%", "motion": "shifts S₂ groups"}, {"frequency_cm-1": 96, "symmetry": "A′ (⊥ b)", "relative_intensity": 0, "raman_active": true, "kinetic_energy": "S 85%"}, {"frequency_cm-1": 100, "symmetry": "A″ (∥ b)", "relative_intensity": 0, "raman_active": true, "kinetic_energy": "S 52%, Hf 27%, Ti 21%"}, {"frequency_cm-1": 121, "symmetry": "A″ (∥ b)", "relative_intensity": 0, "raman_active": true, "kinetic_energy": "S 100%", "motion": "turns S₂ groups"}, {"frequency_cm-1": 122, "symmetry": "A′ (⊥ b)", "relative_intensity": 0, "raman_active": true, "kinetic_energy": "S 75%, Ti 19%", "motion": "turns S₂ groups"}, {"frequency_cm-1": 153, "symmetry": "A′ (⊥ b)", "relative_intensity": 0, "raman_active": true, "kinetic_energy": "S 51%, Hf 28%, Ti 20%"}, {"frequency_cm-1": 212, "symmetry": "A″ (∥ b)", "relative_intensity": 1, "raman_active": true, "kinetic_energy": "S 99%", "motion": "stretches Ti–S"}, {"frequency_cm-1": 215, "symmetry": "A′ (⊥ b)", "relative_intensity": 17, "raman_active": true, "kinetic_energy": "S 97%", "motion": "stretches Ti–S"}, {"frequency_cm-1": 217, "symmetry": "A″ (∥ b)", "relative_intensity": 34, "raman_active": true, "kinetic_energy": "S 71%, Hf 29%", "motion": "shifts S₂ groups"}, {"frequency_cm-1": 238, "symmetry": "A″ (∥ b)", "relative_intensity": 6, "raman_active": true, "kinetic_energy": "S 91%", "motion": "stretches Hf–S and Ti–S"}, {"frequency_cm-1": 263, "symmetry": "A″ (∥ b)", "relative_intensity": 100, "raman_active": true, "kinetic_energy": "Ti 58%, S 42%", "motion": "stretches Ti–S"}, {"frequency_cm-1": 263, "symmetry": "A′ (⊥ b)", "relative_intensity": 3, "raman_active": true, "kinetic_energy": "S 81%, Hf 19%", "motion": "stretches Hf–S"}, {"frequency_cm-1": 268, "symmetry": "A′ (⊥ b)", "relative_intensity": 3, "raman_active": true, "kinetic_energy": "S 81%, Hf 19%", "motion": "shifts S₂ groups"}, {"frequency_cm-1": 295, "symmetry": "A′ (⊥ b)", "relative_intensity": 0, "raman_active": true, "kinetic_energy": "S 84%, Ti 16%", "motion": "stretches Ti–S"}, {"frequency_cm-1": 304, "symmetry": "A′ (⊥ b)", "relative_intensity": 16, "raman_active": true, "kinetic_energy": "S 51%, Ti 49%", "motion": "stretches Ti–S"}, {"frequency_cm-1": 324, "symmetry": "A′ (⊥ b)", "relative_intensity": 5, "raman_active": true, "kinetic_energy": "S 93%", "motion": "stretches Hf–S"}, {"frequency_cm-1": 338, "symmetry": "A′ (⊥ b)", "relative_intensity": 0, "raman_active": true, "kinetic_energy": "S 86%", "motion": "stretches Hf–S"}, {"frequency_cm-1": 376, "symmetry": "A′ (⊥ b)", "relative_intensity": 9, "raman_active": true, "kinetic_energy": "S 56%, Ti 42%", "motion": "stretches Ti–S"}, {"frequency_cm-1": 523, "symmetry": "A′ (⊥ b)", "relative_intensity": 3, "raman_active": true, "kinetic_energy": "S 99%", "motion": "stretches S–S"}, {"frequency_cm-1": 573, "symmetry": "A′ (⊥ b)", "relative_intensity": 4, "raman_active": true, "kinetic_energy": "S 98%", "motion": "stretches S–S"}]}, "ground_state": {"method": "r²SCAN+rVV10", "program": "dft", "energy_above_hull_meV_per_atom": 11, "magnetic_order": "none"}, "notes_on_the_results": {"notes": ["The Born charges, as means over directions and each element's atoms, are 3.48 for Hf, 3.20 for Ti and −1.11 for S. A line's dipole needn't follow from the mean Born charges, since their principal values run from 2.33 to 5.49 for Hf, from 1.40 to 5.69 for Ti and from −2.62 to 0.27 for S.", "The remaining notes are on the crystal's structure and ground state.", "At its size, the gap in r²SCAN+rVV10 is typically 20 to 40% too narrow, by our tests, and can be under half the real one."]}, "run_times": {"this_property": ["r²SCAN+rVV10 finite-difference Γ-point phonons with their ground state (8 atoms, 150 k-points): 95 s on 16 vCPUs (AMD EPYC).", "r²SCAN DFPT permittivity and Born charges with their ground state (8 atoms, 150 k-points, 702-point k-mesh for the density and further k-points of its own for the field's response): 65 s on 16 vCPUs (AMD EPYC).", "Together these used 43 vCPU-minutes."]}}